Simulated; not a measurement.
{"formula": "Ag2W2O7", "space_group": "P-1", "property": "effective masses", "method": {"name": "r²SCAN without spin–orbit coupling or phonons, as the bare bands' conductivity masses, averaged over each edge's carriers at 300 K", "program": "The DFT code and BoltzTraP2 26.3.1", "known_error": "In our tests against HSE06 with spin–orbit coupling, r²SCAN's mean masses were 8% off for the electrons of 12 semiconductors and 13% off for the holes of nine, which were mostly too light."}, "notes": ["A carrier's mass is the harmonic mean over directions.", "The distance to the next band is the least at one k-point, among the states within 0.1 eV of the edge.", "Spin–orbit coupling on its heavy atoms can change the masses markedly.", "Coordinates of k are in the reciprocal axes of the conventional cell.", "The remaining notes are on the crystal's structure and ground state.", "r²SCAN puts Cu's and Ag's filled d levels too high, so such a compound's gap is typically 0.8 to 1.5 eV too narrow, and can close."], "caution": "The crystal's structure or ground state is in some doubt; see the notes after the results.", "structure": {"cell": {"a": 6.014, "b": 7.084, "c": 7.605, "alpha": 72.55, "beta": 85.53, "gamma": 76.52}, "sites": [["Ag", "2i", 0.2212, 0.2132, 0.2452], ["Ag", "2i", 0.2237, 0.835, 0.539], ["W", "2i", 0.2321, 0.2465, 0.7239], ["W", "2i", 0.2254, 0.7906, 0.046], ["O", "2i", 0.0733, 0.7865, 0.2954], ["O", "2i", 0.1075, 0.1426, 1.0018], ["O", "2i", 0.1654, 0.5052, 0.6983], ["O", "2i", 0.2771, 0.5361, 0.0686], ["O", "2i", 0.2987, 0.9016, 0.8046], ["O", "2i", 0.3424, 0.2271, 0.5051], ["O", "2i", 0.482, 0.816, 0.1536]], "relaxed_in": "r²SCAN", "starting_structure": "a measured one from the Crystallography Open Database"}, "values": {"electron_mass_mₑ": 1.1, "electron_masses_by_direction_mₑ": {"at 17° from c": 0.4, "at 17° from the normal to the bc plane": 4.1, "at 12° from the normal to the ac plane": 21}, "electron_density_of_states_mass_mₑ": 3.1, "effective_density_of_conduction_states_at_300_K_per_cm3": 1.4e+20, "conduction_bottom_at": "Γ", "distance_to_the_next_conduction_band_eV": 0.68, "hole_mass_mₑ": 2.7, "hole_masses_by_direction_mₑ": {"at 2° from [01−1]": 1.4, "at 11° from [111]": 3.7, "at 13° from the normal to the bc plane": 12}, "hole_density_of_states_mass_mₑ": 4.5, "effective_density_of_valence_states_at_300_K_per_cm3": 2.4e+20, "valence_top_at": "near k = (−0.4, 0.07, 0.11)", "distance_to_the_next_valence_band_eV": 0.16}, "ground_state": {"method": "r²SCAN", "program": "dft", "energy_above_hull_meV_per_atom": 0, "magnetic_order": "none"}, "notes_on_the_results": {"notes": ["The remaining notes are on the crystal's structure and ground state.", "The crystal's relaxation moved far from the starting structure."]}, "run_times": {"this_property": ["r²SCAN single point with band energies, 5 runs (22 atoms, 36 k-points): from 15 s (bands at 101 k-points) to 27 s (bands at 320 k-points) on 16 vCPUs (AMD EPYC), summing to 1.8 min.", "r²SCAN single point with band energies (22 atoms, 36 k-points, bands at 1 k-point): 14 s on 4 vCPUs (AMD EPYC).", "BoltzTraP2, band interpolation and Boltzmann transport (22 atoms, 4 bands, 632 irreducible k-points): 10 s on 4 vCPUs (AMD EPYC).", "Together these used 30 vCPU-minutes."]}}